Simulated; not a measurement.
{"formula": "Al2(CN2)3", "space_group": "R-3c", "property": "barrier to an ion's migration", "of": {"ion": "Al", "charge": 3, "mechanism": "vacancy", "path": "the easiest that leads in all three directions"}, "method": {"name": "r²SCAN in a supercell, on paths from nudged elastic bands in the learned potential PET-OMat", "program": "The DFT code, with UPET 0.3.1 and ASE 3.30 for the paths", "known_error": ""}, "notes": ["The barrier is the least energy, above the lowest form of one isolated vacancy, at which the hops that were found join into one network in three directions. The energy to make the vacancy, its binding to other defects, and zero-point motion are left out.", "The potential's own figures come from structures that the learned potential PET-OMat relaxed and DFT didn't. The potential was trained on PBE, and has no notion of charge.", "Within one search, any second potential only recalculates the energies, with no atom moved, and its figures aren't given here.", "The search follows a limited number of forms and hops, and can miss a lower path.", "Fixed settings of the search for hops, unless a run says otherwise: BFGS relaxes the defect's forms to 0.015 eV/Å or for 150 steps, whichever comes first. Each hop is first relaxed halfway along, in up to 5 of the roomiest ways past the atoms in between. Only hops that may bear on a barrier, and a few more, get a band, by one of those ways. Another way gets one only if its middle lies below that band's top, so a lower way can be missed. A band starts with 5 to 9 images between its ends, and has springs of 1 eV/Å² and the improved tangent. FIRE moves it to 0.3 eV/Å or for 25 steps, and then, with its top image climbing and looser limits for the others, to 0.04 eV/Å or for 80 steps. A band that passes a resting place is split there. A top image that hasn't settled is then moved on its own, by BFGS. A hop is given up if its ends relax to other places, if over 0.12 eV/Å is left on its top image, or if an atom jumps over 2.2 Å between images. In a larger cell BFGS relaxes each form and saddle to 0.01 eV/Å or for 110 steps, with a saddle kept from moving along its unstable mode, or along its band if none is found. It counts as lost there if its fastest atom's distance to one of its 4 nearest neighbours changes by over 0.3 Å. Any band still running 120 minutes into the search is stopped, and so is any relaxation at 180 minutes.", "Fixed settings of the denser bands in PET-OMat: up to 12 hops that still have no saddle, and may decide the easiest path or the barrier that was asked for, get such bands from two starts, and keep the lower. Those have 7 to 35 images between their ends, whatever number the run has set, and springs of 5 eV/Å². FIRE moves them whole for up to 250 steps, and only then do their top images climb, by BFGS. They are given up 220 minutes into the search, and in this potential the search's other two limits on time are 180 minutes longer than usual.", "Fixed settings of DFT's correction of a hop: it takes up to 10 quasi-Newton steps, which start from the potential's force constants and move no atom over 0.2 Å. They end once the next is predicted to change the energy by under 0.02 eV, or 0.06 after the last that is allowed, and that change is added. A saddle whose first forces reach 0.15 eV/Å (rms) is also tested by a step off it, if any step is left.", "The remaining notes are on the crystal's structure and ground state.", "The gap in r²SCAN is typically 20 to 30% too narrow, by our tests."], "caution": "Some of these results are doubtful; see the notes after them.", "structure": {"cell": {"a": 5.429, "c": 27.472}, "sites": [["Al", "12c", 0, 0, 0.1652], ["C", "18e", 0.3137, 0, 0.25], ["N", "36f", 0.001, 0.3874, 0.54]], "relaxed_in": "r²SCAN", "starting_structure": "a calculated one from the Alexandria database"}, "values": {"barrier_in_all_three_directions_eV": 5.28, "hops_calculated_in_DFT": [{"between": "two Al sites", "length_Å": 5.48, "direction": "along ⟨−2 2 1⟩", "saddle_above_the_lowest_form_eV": 5.28}, {"between": "two Al sites", "length_Å": 5.55, "direction": "along ⟨2 −2 1⟩", "saddle_above_the_lowest_form_eV": 6.55}], "neighbours_of_the_moving_ion": {"at_the_limiting_saddle": "3 N at 1.87 to 2.07 Å and 2 C at 2.00 to 2.10 Å", "nearest_other_atom_there": "N at 2.21 Å", "nearest_N_when_it_is_on_its_lattice_site": "6 at 1.98 to 2.04 Å"}, "by_the_learned_potential_alone": {"barrier_in_all_three_directions_without_size_correction_eV": 5.29, "energies_along_the_limiting_hop_without_size_correction_eV": [0.0, 1.84, 2.55, 1.85, 1.61, 2.35, 4.16, 5.29, 3.96, 0.8, 0.01], "limiting_hop_bows_by_Å": 2.5}}, "ground_state": {"method": "r²SCAN", "program": "dft", "energy_above_hull_meV_per_atom": 70, "magnetic_order": "none"}, "notes_on_the_results": {"notes": ["The supercell has 88 atoms and repeats every 10.9 Å, with the crystal's lattice held. The vacancy is made by removing Al³⁺, against a uniform background charge, so no polaron goes with it. A real vacancy may take a lower charge than that. PET-MAD was tried first, but didn't reach the saddle of a hop that might decide the barrier.", "The path also needs 1 other kind of hop, with a lower saddle, which this calculation left to the potential. As the potential relaxes it, the path of the 5.28 eV hop bows 2.5 Å, so there may be other ways between its ends, which weren't followed.", "The barrier isn't corrected for the strain between the defect and its periodic copies, which is often worth 0.1 eV. The potential's correction, from a cell of 264 atoms (11.1 Å), wasn't applied, since not every form and saddle could be followed into that cell. By a sum over point charges, the charge's interaction with its copies makes the barrier too high by about 3.4 eV divided by the static permittivity, which wasn't calculated.", "In the potential, and before any correction for the cell's size, the limiting hop has a resting place on the way, 3.68 eV below the saddle.", "On the potential's vacancy and saddle, r²SCAN found forces of 0.26 eV/Å (rms). Relaxing them in r²SCAN moved atoms by up to 0.13 Å. That took 5 steps for the vacancy and 2 steps for the saddle.", "Of 5 candidate hops, the potential has a finished band for 4. The search dropped 1 of the 5 beforehand, for lying over about 5 eV halfway or for sliding to another resting place. With no correction for the cell's size, it has the limiting hop's top at 5.29 eV. The lowest hops that this calculation left to the potential are one of 3.14 Å along ⟨1 −1 0⟩, with its top at 1.60 eV; one of 6.27 Å along ⟨1 −1 0⟩, at 3.10 eV.", "The easiest path, which crosses the crystal in the ab plane, takes 1.69 eV, by a calculation that rests partly on structures which only the potential PET-MAD relaxed.", "The potential's own barrier is rough, as any over 3 eV is, since a potential learns few cells that are so squeezed."]}, "run_times": {"this_property": ["The learned potential PET-MAD, relaxations and nudged elastic bands for a vacancy's hops, then single points of the smaller cell in PET-OMat (87 atoms, at least 3 paths, minima and saddles relaxed again with 263 atoms): 89 min on 16 vCPUs (Intel Xeon).", "The learned potential PET-OMat, relaxations and nudged elastic bands for a vacancy's hops, then single points of the smaller cell in PET-MAD (87 atoms, at least 4 paths, minima and saddles relaxed again with 263 atoms): 29 min on 16 vCPUs (AMD EPYC).", "The learned potential PET-OMat, finite-difference Hessian to precondition DFT's steps, 3 runs (87 atoms): 59 to 60 s each on 4 vCPUs (AMD EPYC), summing to 3.0 min.", "r²SCAN single point, 15 runs (87 atoms, 1 k-point, charged cell): 13 to 16 s each on 4 vCPUs (AMD EPYC), summing to 3.6 min.", "Together these used 32 vCPU-hours."]}}